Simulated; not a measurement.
{"formula": "Rb2Tl2Te3", "space_group": "C2/m", "property": "relaxed structure and formation energy", "method": {"name": "r²SCAN+rVV10", "program": "our DFT code"}, "notes": ["A learned potential took the relaxation's first steps, and DFT finished it. No distortion of lower symmetry was looked for, except any that an order of spins or orbitals brings, so the crystal may be unstable against one.", "The values with spin–orbit coupling rest on a further run, with no atom moved. All the others leave it out. In our tests on six compounds, our DFT code and VASP differed by 0.01 eV per atom on average in the coupling's effect on the formation energy.", "The hull is built from a list of measured and predicted phases of these elements, in the same method. Most of those were relaxed by a learned potential and then loosely by DFT, which in a few left the potential's cell as it was.", "Without spin–orbit coupling, which lowers free atoms of Tl, Pb, Bi and Po, the cohesive energy is too high.", "A label such as Te1 counts that element's sites, in the structure's order.", "The formation energy is relative to bcc Rb, hcp Tl and trigonal Te.", "Our list of phases has no other structure of this formula, so none was compared."], "caution": "Some of these results are doubtful; see the notes after them.", "values": {"formation_energy_eV_per_atom": -0.677, "energy_above_hull_meV_per_atom": 59, "cohesive_energy_eV_per_atom": 2.66, "band_gap_eV": 0.0, "states_at_fermi_level_per_eV_per_atom": 0.02, "unenhanced_sommerfeld_coefficient_mJ_per_K2_per_mol_of_atoms": 0.05, "density_g_per_cm3": 5.3, "volume_Å3_per_atom": 43.06, "magnetic_order": "none", "formation_energy_with_spin_orbit_eV_per_atom": -0.665, "band_gap_with_spin_orbit_eV": 0.0, "states_at_fermi_level_with_spin_orbit_per_eV_per_atom": 0.03, "dimensions_of_bonding": 3, "is_polar": false, "nearest_neighbours_Å": {"Tl–Te": 2.93, "Rb–Te": 3.62}, "neighbours": {"Rb": "6 Te (2 at 3.62, 2 at 3.76 and 2 at 3.89 Å) [distorted RbTe₆ trigonal prism]", "Tl": "4 Te (1 at 2.93, 2 at 3.06 and 1 at 3.19 Å) [TlTe₄, with angles of 99, 100, 105 and 124°]", "Te1": "2 Tl at 2.93 Å (180° apart) and 4 Rb at 3.62 Å", "Te2": "3 Tl (2 at 3.06 and 1 at 3.19 Å) and 4 Rb (2 at 3.76 and 2 at 3.89 Å)"}, "lowest_mixture_of_other_formulas": [{"formula": "Rb2Te2", "space_group": "Pbam", "share_of_atoms": 0.571, "formation_energy_eV_per_atom": -1.033, "structure_is_from": "the Materials Project"}, {"formula": "Tl2Te", "space_group": "C2/c", "share_of_atoms": 0.429, "formation_energy_eV_per_atom": -0.342, "structure_is_from": "the Materials Project"}], "energy_above_that_mixture_meV_per_atom": 59}, "structure": {"cell": {"a": 15.885, "b": 4.658, "c": 9.548, "beta": 121.42}, "sites": [["Rb", "4i", 0.4629, 0, 0.2529], ["Tl", "4i", 0.1965, 0, 0.2989], ["Te", "2a", 0, 0, 0], ["Te", "4i", 0.1579, 0, 0.5945]], "relaxed_in": "r²SCAN+rVV10", "before_relaxation": {"source": "a calculated one from the Alexandria database", "space_group": "C2/m", "cell": {"a": 16.08, "b": 4.781, "c": 9.708, "beta": 121.4}, "sites": [["Rb", "4i", 0.4617, 0, 0.2482], ["Tl", "4i", 0.1973, 0, 0.2997], ["Te", "2a", 0, 0, 0], ["Te", "4i", 0.1586, 0, 0.5942]]}}, "notes_on_the_results": {"notes": ["The states at the Fermi level are averaged over about 0.1 eV. Its bands overlap so little that this average may be what gives it most of them, so they and the Sommerfeld coefficient are only rough.", "Through its 4 Te, Tl shares edges with 2 Tl, and corners with 3 Tl (Tl–Te–Tl 99 to 180°). That count leaves out Rb.", "The relaxed crystal is itself among the listed phases, one from Alexandria.", "No moments survive from a start with parallel spins.", "Any gap is under 0.05 eV, as the valence and conduction bands touch or nearly do. They are at most 0.03 eV apart.", "With spin–orbit coupling any gap is at most 0.02 eV.", "Its bands, in r²SCAN+rVV10, touch or overlap only slightly, and that functional can close a real gap."], "on_the_method": {"known_error": "On compounds with a large volume per atom in our tests, it missed measured formation enthalpies by 0.06 eV per atom and volumes by 1.7% on average. Its competing phases and elements may have used any of our builds. Put on one zero, their energies agreed within 0.13 meV per atom in nine of ten, but about one magnetic run in fifty ended in another state."}}, "run_times": {"relaxation_and_ground_state": ["The learned potential PET-MAD, first guess at the structure, which DFT may not use (7 atoms): 15 s on 4 vCPUs (Intel Xeon).", "Our DFT code, r²SCAN+rVV10 single point, 3 runs (7 atoms): from 11 s (48 k-points, spin-polarised, light settings) to 19 s (36 k-points, spin-polarised) on 4 vCPUs (Intel Xeon), summing to 41 s.", "Our DFT code, r²SCAN+rVV10 relaxation, 2 runs (7 atoms): 16 s (60 k-points, 8 steps) and 22 s (135 k-points, 7 steps) on 16 vCPUs (Intel Xeon).", "Our DFT code, r²SCAN+rVV10 single point with band energies, 2 runs (7 atoms, 80 k-points): 12 s (bands at 51 k-points) and 21 s (bands at 134 k-points) on 16 vCPUs (Intel Xeon).", "Our DFT code, r²SCAN+rVV10 single point with band energies, 2 runs (7 atoms, 80 k-points): 17 s (bands at 16 k-points) and 22 s (bands at 34 k-points) on 4 vCPUs (Intel Xeon).", "Our DFT code, r²SCAN+rVV10 single point with density of states (7 atoms, 81 k-points, 648-point k-mesh for the density of states): 18 s on 16 vCPUs (Intel Xeon).", "Our DFT code, r²SCAN+rVV10+SOC single point with density of states (7 atoms, 81 k-points, 648-point k-mesh for the density of states): 2.8 min on 16 vCPUs (Intel Xeon).", "Our DFT code, r²SCAN+rVV10+SOC single point with band energies (7 atoms, 81 k-points, bands at 13 k-points): 12 s on 16 vCPUs (Intel Xeon).", "Together these used 77 vCPU-minutes."]}}